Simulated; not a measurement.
{"formula": "Fr2Pb2S3", "space_group": "I2_13", "property": "electric field gradients and quadrupole couplings", "method": {"name": "r²SCAN+rVV10", "program": "dft", "known_error": "In our tests on 74 crystals, 83 quadrupole couplings of various elements lay typically 10% from the measured ones, and within 25% four times in five, though small ones can be far off."}, "notes": ["The gradients are for atoms at rest. Vzz is the tensor's principal value of largest size. A coupling is the size of eQVzz/h, for the isotope's tabulated quadrupole moment Q (Stone, IAEA, INDC(NDS)-0833, 2021).", "Spin–orbit coupling is left out, which can move the gradients at and beside Pb. In our tests it moved some heavy elements' by next to nothing, and Bi's in Bi₂Se₃ by over half.", "We haven't compared a gradient at Fr and Pb with measurement, so the known error doesn't cover it.", "The remaining notes are on the crystal's structure and ground state.", "Nearly all the compounds of Fr from which the hull is built are copies of like elements' compounds, so a missing competing phase is likelier than usual.", "Without spin–orbit coupling, the gap in r²SCAN+rVV10 of a compound of Pb, Bi or Po can be far wider than the real one, as it is in PbTe and Bi₂Te₃.", "With spin–orbit coupling a gap in r²SCAN+rVV10 is usually too narrow, so it needn't be nearer the real one than the gap without."], "values": {"sites": {"Fr": {"Vzz_1e21_V_per_m2": 11.2, "asymmetry": 0.0}, "Pb": {"Vzz_1e21_V_per_m2": -13.5, "asymmetry": 0.0}, "S": {"Vzz_1e21_V_per_m2": 12.6, "asymmetry": 0.22, "Vzz_axis": "along ⟨100⟩ (towards a neighbouring Pb)", "isotope": "33S", "quadrupole_coupling_size_MHz": 21.1, "highest_NQR_line_MHz": 10.6}}}, "structure": {"cell": {"a": 10.618}, "sites": [["Fr", "8a", 0.0223, 0.0223, 0.0223], ["Pb", "8a", 0.2452, 0.2452, 0.2452], ["S", "12b", 0.2884, 0, 0.25]], "relaxed_in": "r²SCAN+rVV10", "starting_structure": "a guess, made by putting other elements into another crystal's structure, with its cell estimated from like compounds, by learned potentials and a fit to DFT's volumes"}, "ground_state": {"method": "r²SCAN+rVV10", "program": "dft", "energy_above_hull_meV_per_atom": 50, "magnetic_order": "none"}, "notes_on_the_results": {"notes": ["By Löwdin's projections, S's p orbital along the axis of Vzz holds 1.34 electrons, and the two across it 1.79 each on average. These counts move charge from anions to cations, so they compare only between sites with like neighbours, and to about 0.03 electron. In our tests such counts followed large changes of a gradient, but not always those of about 10%."]}, "run_times": {"this_property": ["r²SCAN+rVV10 single point with electric field gradients (14 atoms, 4×4×4 k-mesh): 77 s on 4 vCPUs (Intel Xeon).", "r²SCAN+rVV10 single point (14 atoms, 4×4×4 k-mesh): 93 s on 4 vCPUs (Intel Xeon).", "Together these used 11 vCPU-minutes."]}}